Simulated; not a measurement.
{"formula": "Nb2NiGe", "space_group": "P2_1/m", "property": "electric field gradients and quadrupole couplings", "method": {"name": "r²SCAN", "program": "our DFT code", "known_error": "In our tests on 74 crystals, none a known magnet or with a U, 83 quadrupole couplings lay typically 10% from the measured ones, but small ones can be far off, and in four salts with nearly degenerate d orbitals Fe's Mössbauer splittings were mostly 1.6 to 3 times too large."}, "notes": ["The gradients are for atoms at rest. Vzz is the tensor's principal value of largest size. A coupling is the size of eQVzz/h, for the isotope's tabulated quadrupole moment Q (Stone, IAEA, INDC(NDS)-0833, 2021). A site's number counts its element's sites in the structure's order.", "The gradient at Ni is less sure than the known error says. In our repeats of gradients over 0.3 × 10²¹ V/m² that passed our other checks, our DFT code's and VASP's sizes differed by over a quarter at 17 of 48 sites of Ni and 12 of 44 of Ir, against 4% of all others.", "The gradients are those of the magnetic state, whose order, uneven filling of the orbitals or slight distortion can give a site a gradient or an asymmetry that the structure's symmetry forbids. Where it makes a site's atoms differ, the largest is given. An NQR line leaves out the hyperfine field of that order, which would split it."], "caution": "Some of these results are doubtful; see the notes after them.", "values": {"sites": {"Nb1": {"Vzz_1e21_V_per_m2": -2.8, "asymmetry": 0.38, "Vzz_axis": "towards a neighbouring Ni", "isotope": "93Nb", "quadrupole_coupling_size_MHz": 21.7, "highest_NQR_line_MHz": 3.57}, "Nb2": {"Vzz_1e21_V_per_m2": -1.26, "asymmetry": 0.43, "Vzz_axis": "towards a neighbouring Ni", "isotope": "93Nb", "quadrupole_coupling_size_MHz": 9.75, "highest_NQR_line_MHz": 1.6}, "Ni": {"Vzz_1e21_V_per_m2": 2.03, "asymmetry": 0.97, "isotope": "61Ni", "quadrupole_coupling_size_MHz": 7.97, "highest_NQR_line_MHz": 4.57}, "Ge": {"Vzz_1e21_V_per_m2": 1.57, "asymmetry": 0.76, "isotope": "73Ge", "quadrupole_coupling_size_MHz": 7.42, "highest_NQR_line_MHz": 1.18}}}, "structure": {"cell": {"a": 5.128, "b": 3.638, "c": 7.094, "beta": 110.25}, "sites": [["Nb", "2e", 0.1922, 0.25, 0.427], ["Nb", "2e", 0.2022, 0.25, 0.9206], ["Ni", "2e", 0.6589, 0.25, 0.2964], ["Ge", "2e", 0.6484, 0.25, 0.7873]], "relaxed_in": "r²SCAN", "starting_structure": "a calculated one from the Alexandria database"}, "ground_state": {"method": "r²SCAN", "program": "our DFT code", "energy_above_hull_meV_per_atom": 77, "magnetic_order": "ferromagnetic", "kind_of_order_is_decided_in_this_method": false}, "notes_on_the_results": {"notes": ["By Löwdin's projections, Nb1's d orbitals hold 4.32 electrons, and dxy + dx²−y² − (dxz + dyz)/2 − dz² is 0.00, with z along the axis of Vzz; Nb2's d orbitals hold 4.34 electrons, and dxy + dx²−y² − (dxz + dyz)/2 − dz² is −0.03, with z along the axis of Vzz. These counts move charge from anions to cations, so they compare only between sites with like neighbours, and to about 0.03 electron. A positive imbalance makes Vzz more positive, but uneven p orbitals, which aren't counted, often outweigh it.", "At Ni and Ge, a coarser mesh of k-points may change the gradient by up to a quarter, or by 0.04 × 10²¹ V/m² where it is small.", "Where the asymmetry is near 1, Vzz's sign and axis say little.", "The remaining notes are on the crystal's structure and ground state.", "The magnetic order is undecided, since the lowest states are too close to rank with confidence. DFT often gives a metal weak moments that the real one lacks, so this one's may not be real."]}, "run_times": {"this_property": ["Our DFT code, r²SCAN single point with electric field gradients, 2 runs (8 atoms, spin-polarised): 68 s (1,500 k-points) and 2.2 min (3,240 k-points) on 16 vCPUs (AMD EPYC).", "Our DFT code, r²SCAN single point (8 atoms, 756 k-points, spin-polarised): 94 s on 16 vCPUs (Intel Xeon).", "Together these used 79 vCPU-minutes."]}}